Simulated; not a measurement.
{"formula": "Sr5NbN5", "space_group": "Pbcm", "property": "lattice thermal conductivity", "of": {"temperature_K": 300}, "method": {"name": "the phonons' Boltzmann equation with three-phonon, four-phonon and isotope scattering, and wave-like tunnelling between branches, on forces from r²SCAN", "program": "The DFT code, phono3py 4.13 and FourPhonon 1.3, with our own scripts for the force constants", "known_error": "In our test of r²SCAN near 300 K on 44 crystals that are bonded in three dimensions, it lay typically 13% above single crystals' measured values and 50% above polycrystals', and one in ten was off by a factor of 2."}, "notes": ["The conductivity is a mean over directions, for the perfect lattice as it is at 0 K, whether or not that survives to this temperature.", "The force constants were fitted to the forces in 36 randomly displaced supercells, with Born charges found by perturbation theory with r²SCAN.", "The strongest bonds set the cubic forces' share, which says little of a loosely held atom.", "The carriers' medians are weighted by the heat that each mode carries, and that of the free path needn't be the product of the other two. These medians follow whichever modes still carry the heat, so more scattering can raise them.", "Branches are counted from the lowest at each wavevector.", "The phonons' mesh has 105 wavevectors, and a listed mode's share of the heat is that of all its equivalent wavevectors together. The modes nearest Γ also stand for the longer waves that the mesh misses, so their shares, and those of the lowest frequencies, depend on the mesh.", "Tunnelling between branches is in the conductivity, and is left out of the shares of the heat and of the medians.", "An element's sites are numbered in the order in which the structure lists them.", "Wavevectors q are in the reciprocal axes of the conventional cell.", "The remaining notes are on the crystal's structure and ground state.", "The gap in r²SCAN is typically 20 to 30% too narrow, by our tests."], "structure": {"cell": {"a": 6.456, "b": 17.898, "c": 7.289}, "sites": [["Sr", "4c", 0.0412, 0.25, 0], ["Sr", "4d", 0.1855, 0.0805, 0.25], ["Sr", "4d", 0.495, 0.735, 0.25], ["Sr", "8e", 0.2913, 0.5753, 0.0065], ["Nb", "4d", 0.2783, 0.4069, 0.25], ["N", "4d", -0.0034, 0.4482, 0.25], ["N", "4d", 0.1423, 0.6761, 0.25], ["N", "4d", 0.4746, 0.489, 0.25], ["N", "8e", 0.352, 0.1539, 0.5317]], "relaxed_in": "r²SCAN", "starting_structure": "a measured one from the Crystallography Open Database"}, "values": {"conductivity_W_per_m_K": 2.6, "conductivity_by_axis_W_per_m_K": {"a": 2.3, "b": 2.5, "c": 3.0}, "isotopically_pure_conductivity_W_per_m_K": 2.6, "conductivity_in_100_nm_grains_W_per_m_K": 2.0, "conductivity_by_axis_within_one_100_nm_grain_W_per_m_K": {"a": 1.9, "b": 1.7, "c": 2.3}, "frequency_below_which_heat_is_carried_in_100_nm_grains_cm-1": {"50%": 57, "90%": 158}, "percent_of_heat_by_the_lowest_three_branches_in_100_nm_grains": 41, "lattice_thermal_diffusivity_mm2_per_s": 1.4, "isochoric_heat_capacity_MJ_per_m3_K": 1.84, "heat_carriers": {"median_free_path_nm": 29, "median_speed_km_per_s": 2.6, "median_lifetime_ps": 11, "percent_of_heat_capacity_that_carries_half_the_heat": 0.73}, "frequency_below_which_heat_is_carried_cm-1": {"50%": 48, "90%": 134}, "percent_of_heat_by_frequency_cm-1": {"0 to 25": 6, "25 to 50": 47, "50 to 75": 23, "75 to 100": 6, "100 to 125": 5, "125 to 150": 4, "150 to 175": 2, "175 to 200": 1, "200 to 225": 1, "over 225": 5}, "percent_of_heat_by_branch": {"1": 15, "2": 24, "3": 8, "4": 17, "5": 5, "6": 3, "7 to 132": 28}, "modes_that_carry_the_most_heat": [{"branch": 4, "at": "q = (0, 1/3, 0)", "equivalent_wavevectors": 2, "frequency_cm-1": 34, "speed_km_per_s": 5.3, "lifetime_ps": 38, "percent_of_heat": 6.9}, {"branch": 2, "at": "q = (1/7, 1/3, 0)", "equivalent_wavevectors": 4, "frequency_cm-1": 30, "speed_km_per_s": 3.1, "lifetime_ps": 39, "percent_of_heat": 4.8}, {"branch": 2, "at": "q = (0, 1/3, 1/5)", "equivalent_wavevectors": 4, "frequency_cm-1": 32, "speed_km_per_s": 2.8, "lifetime_ps": 26, "percent_of_heat": 3.3}, {"branch": 2, "at": "q = (0, 0, 1/5)", "equivalent_wavevectors": 2, "frequency_cm-1": 27, "speed_km_per_s": 3.0, "lifetime_ps": 31, "percent_of_heat": 2.8}, {"branch": 4, "at": "q = (0, 0, 1/5)", "equivalent_wavevectors": 2, "frequency_cm-1": 48, "speed_km_per_s": 4.9, "lifetime_ps": 11, "percent_of_heat": 2.8}, {"branch": 3, "at": "q = (1/7, 0, 0)", "equivalent_wavevectors": 2, "frequency_cm-1": 38, "speed_km_per_s": 4.8, "lifetime_ps": 14, "percent_of_heat": 2.5}, {"branch": 2, "at": "q = (0, 1/3, 0)", "equivalent_wavevectors": 2, "frequency_cm-1": 18, "speed_km_per_s": 2.9, "lifetime_ps": 47, "percent_of_heat": 2.5}, {"branch": 1, "at": "q = (1/7, 1/3, 0)", "equivalent_wavevectors": 4, "frequency_cm-1": 27, "speed_km_per_s": 2.7, "lifetime_ps": 22, "percent_of_heat": 2.2}], "heat_capacity_weighted_anharmonic_linewidth_percent_of_frequency": 2.7, "cubic_forces_at_classical_thermal_displacements_percent_of_harmonic": 15, "four_phonon_percent_of_heat_carrying_phonons_scattering": 6, "tunnelling_percent_of_conductivity": 17}, "ground_state": {"method": "r²SCAN", "program": "dft", "energy_above_hull_meV_per_atom": 0, "magnetic_order": "none"}, "notes_on_the_results": {"notes": ["The conductivity would be 5% higher without four-phonon scattering, and unchanged in the relaxation-time approximation.", "Our own correction for the longest sound waves, which phono3py's mesh samples poorly, gives 14% of the conductivity.", "The grains' walls are taken to scatter every phonon. The conductivity in grains includes 0.44 W/(m K) of tunnelling, which was calculated again with the walls' scattering added to the modes' widths. The values by axis within one grain include tunnelling.", "Tunnelling isn't calculated again for the mean values without four-phonon scattering and with one isotope of each element, but is held at 0.43 W/(m K).", "By the fitted force constants, the lowest optical mode at Γ is 32 cm⁻¹, moving the atoms mostly along a, with 75% of its kinetic energy on Sr (35% on Sr4 and 15% on Sr3), 13% on Nb and 12% on N; and the lowest mode of the waves that double the cell, at q = (0, 1/2, 0), is 20 cm⁻¹, moving the atoms mostly along a, with 73% of its kinetic energy on Sr (31% on Sr4 and 15% on Sr3), 15% on Nb and 12% on N. Under 40 cm⁻¹ the fit can be off by tens of cm⁻¹, and can hide a weak instability. A mode can be low because its atoms are heavy, so these shares needn't show which atom is held most loosely.", "A separate calculation of its harmonic spectrum, by frozen waves, found no imaginary mode at its own wavevectors."]}, "run_times": {"this_property": ["Drawing of randomly displaced supercells: 3 s on 4 vCPUs (AMD EPYC).", "r²SCAN single point, 12 runs: from 50 s to 2.9 min (both of those: 220 atoms, 3 k-points) on 16 vCPUs, summing to 19 min.", "r²SCAN single point, 2 runs: 5 s (220 atoms, 3 k-points) and 5 s (132 atoms, 12 k-points) on one H100 GPU.", "r²SCAN single point, 26 runs: from 55 s (132 atoms, 3 k-points) to 15 min (220 atoms, 2 k-points) on 4 vCPUs, summing to 76 min.", "r²SCAN DFPT permittivity and Born charges with their ground state (44 atoms, 18 k-points, further k-points of its own for the field's response): 4.9 min on 4 vCPUs (AMD EPYC 9R45).", "phono3py and FourPhonon, phonon Boltzmann transport with three-phonon scattering and randomly sampled four-phonon processes, after a fit of force constants to given forces (44 atoms, 105 three-phonon q-points): 23 min on 16 vCPUs (AMD EPYC).", "Together these used 17 vCPU-hours and 10 s of an H100."]}}